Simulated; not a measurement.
{"formula": "Na2Ti3O7", "space_group": "P2_1/m", "property": "a first look at the phonon spectrum and its stability", "method": {"name": "harmonic phonons in a learned potential, starting from the crystal as relaxed in r²SCAN", "program": "the learned potential PET-MAD", "settings": {"potential": "PET-MAD"}, "run_in": "PET-MAD", "by_quantity": ["standard entropy: PET-MAD, harmonic, on a structure that the potential relaxed and DFT didn't, at 298 K", "heat capacity: PET-MAD, harmonic, at constant volume, on a structure that the potential relaxed and DFT didn't, at 298 K", "highest phonon at Γ without LO–TO splitting: PET-MAD, harmonic, on a structure that the potential relaxed and DFT didn't"], "in_general": "The potential, and not DFT, relaxes the crystal. Force constants come from moving each atom in a supercell. A potential has no electric fields or spins, so the LO–TO splitting is missing. In PET-MAD, 14 of 217 non-magnetic crystals known at room temperature have imaginary modes, and nine in ten of the stable ones' entropies lie within 8% of measured ones (CRC Handbook; Robie and Hemingway, 1995). The potential gives the forces, and no DFT is run. Our own scripts relax the crystal, and find the force constants and frequencies at the calculated wavevectors. phonopy interpolates, and the scripts sum over its modes."}, "notes": ["Harmonic phonons in the learned potential PET-MAD, which learned r²SCAN, from moving each atom in a supercell at least 7 Å across. The potential itself relaxed the crystal, to 12.05 Å³ per atom, and every value here is for that structure, which DFT didn't relax. The potential has no electric fields, so a polar insulator's LO–TO splitting is missing, and the top of its spectrum may be too low.", "Dispersion: every mode's frequency in cm⁻¹ along three lines from Γ, in the reciprocal axes of the conventional cell, up to the wave that doubles the primitive cell. A point with * is interpolated. On a superlattice under 10 Å across, a low mode with * can be off by half or more, as one was in HfVGe."], "caution": "Some of these results are doubtful; see the notes after them.", "values": {"has_no_imaginary_phonon_by_a_learned_potential": true, "lowest_optical_phonon_at_Γ_(negative_if_imaginary)_by_a_learned_potential_in_cm⁻¹": 77, "highest_phonon_at_Γ_without_the_LO_shift_by_a_learned_potential_in_cm⁻¹": 881, "lowest_phonon_among_the_waves_that_double_the_cell_(negative_if_imaginary)_by_a_learned_potential_in_cm⁻¹": 43, "most_imaginary_phonon_(negative_or_0_if_there_is_none)_by_a_learned_potential_in_cm⁻¹": 0, "top_of_the_phonon_spectrum_by_a_learned_potential_in_cm⁻¹": 940, "mean_phonon_frequency_by_a_learned_potential_in_cm⁻¹": 343, "ratio_of_the_lowest_phonon_gap's_upper_edge_to_its_lower_(1_if_there_is_no_gap)_by_a_learned_potential": 1, "zero-point_energy_by_a_learned_potential_in_meV_per_atom": 63.7, "vibrational_entropy_at_298_K_by_a_learned_potential_in_J/(K·mol_of_atoms)": 20.4, "harmonic_heat_capacity_at_298_K_by_a_learned_potential_in_J/(K·mol_of_atoms)": 19.5}, "structure": {"cell": {"a": 8.551, "b": 3.784, "c": 9.137, "beta": 101.72}, "sites": [["Na", "2e", -0.0015, 0.25, 0.1585], ["Na", "2e", 0.1811, 0.25, 0.5854], ["Ti", "2e", 0.5313, 0.25, 0.2802], ["Ti", "2e", 0.6473, 0.25, 0.985], ["Ti", "2e", 0.7496, 0.25, 0.6763], ["O", "2e", 0.3034, 0.25, 0.3171], ["O", "2e", 0.415, 0.25, 0.0436], ["O", "2e", 0.5153, 0.25, 0.7535], ["O", "2e", 0.6497, 0.25, 0.4626], ["O", "2e", 0.7189, 0.25, 0.1876], ["O", "2e", 0.8255, 0.25, 0.9087], ["O", "2e", 0.9445, 0.25, 0.6532]], "relaxed_in": "r²SCAN", "starting_structure": "a measured one from the Crystallography Open Database"}, "notes_on_the_results": {"notes": ["Stability: no mode is imaginary at the wavevectors that were calculated. Between them the interpolation dips to 53i cm⁻¹ in a few modes, which is probably its own error.", "At Γ the optical modes are at 77, 79, 100, 110, 111, 112, 115, 116, 135, 147, 149, 151, 152, 162, 163, 186, 186, 188, 195, 212, 212, 215, 223, 226, 228, 241, 244, 246, 247, 266, 268, 270, 273, 274, 278, 284, 287, 299, 301, 302, 321, 330, 339, 363, 363, 382, 399, 409, 426, 446, 448, 463, 467, 478, 489, 520, 532, 546, 546, 592, 613, 626, 642, 679, 702, 788, 795, 869 and 881 cm⁻¹. The whole spectrum's top is 940 cm⁻¹.", "On the zone's boundary, where a wave doubles the cell, the lowest mode at each point is 43 cm⁻¹ at q = (1/2, 0, 0), 58 cm⁻¹ at q = (1/2, 0, 1/2), 63 cm⁻¹ at q = (0, 0, 1/2), 69 cm⁻¹ at q = (1/2, 1/2, 0), 69 cm⁻¹ at q = (1/2, 1/2, 1/2), 69 cm⁻¹ at q = (0, 1/2, 1/2) and 70 cm⁻¹ at q = (0, 1/2, 0). The softest has 54% of its kinetic energy on Ti and 36% on O, and moves the atoms mostly along b. Here q is in the reciprocal axes of the conventional cell.", "The spectrum has no gap wider than 6 cm⁻¹.", "The mean frequency is 343 cm⁻¹. By element it is 155 for Na, 313 for Ti and 409 for O. At 298 K the root-mean-square displacement along one axis, averaged over all directions, is 0.168 Å for Na, 0.105 Å for Ti and 0.114 Å for O. No displacement here counts as a value, and each may be far off, since they rest on the longest waves, which the interpolation makes too soft.", "The zero-point energy is 63.7 meV per atom, and the vibrational free energy, with it, is 35 meV per atom at 298 K, −55 at 600 K and −229 at 1000 K. At 298 K the entropy is 20.4 and the heat capacity at constant volume 19.5 J/(K·mol of atoms), which is 78% of 3R. These leave out anharmonicity, thermal expansion and any part of the electrons or spins.", "Along (ζ, 0, 0), ζ = 0: 0 (×3), 77, 80, 100, 110, 111, 112, 115, 116, 135, 147, 149, 151, 152, 162, 163, 186, 186, 188, 195, 212, 212, 215, 223, 226, 228, 241, 244, 246, 247, 266, 268, 270, 273, 274, 278, 284, 287, 299, 301, 302, 321, 330, 339, 363, 363, 382, 399, 409, 426, 446, 448, 463, 467, 478, 489, 520, 532, 546, 546, 592, 613, 626, 642, 679, 702, 788, 795, 869, 881; ζ = 1/4*: 29, 32, 55, 66, 88, 97, 107, 110, 113, 115, 119, 129, 141, 147, 153, 156, 162, 163, 184, 188, 191, 196, 210, 215, 217, 218, 222, 230, 241, 243, 247, 247, 261, 266, 272, 272, 275, 285, 286, 289, 296, 303, 308, 324, 331, 336, 363, 364, 381, 403, 409, 426, 446, 448, 457, 468, 477, 489, 523, 538, 546, 566, 592, 613, 630, 639, 688, 702, 800, 815, 875, 893; ζ = 1/2: 43, 51, 57, 84, 91, 97, 105, 108, 117, 119, 120, 121, 140, 145, 149, 155, 159, 162, 182, 187, 191, 199, 210, 217, 218, 219, 229, 230, 236, 242, 247, 247, 259, 267, 271, 276, 277, 284, 289, 294, 299, 303, 309, 326, 332, 335, 363, 365, 380, 407, 409, 427, 445, 448, 453, 468, 478, 489, 521, 546, 555, 576, 592, 613, 631, 642, 695, 701, 803, 852, 886, 894.", "Along (0, ζ, 0), ζ = 0: as above; ζ = 1/4*: 64, 76, 77, 86, 97, 99, 116, 130, 130, 135, 135, 145, 157, 158, 160, 173, 183, 189, 197, 197, 204, 207, 210, 214, 217, 224, 229, 237, 238, 251, 257, 260, 271, 275, 290, 292, 308, 313, 321, 321, 340, 342, 351, 355, 363 (×2), 372, 378, 382, 388, 409, 427, 433, 434, 447, 477, 485, 506, 539, 547, 579, 591, 596, 623, 643, 680, 697, 710, 782, 791, 855, 861; ζ = 1/2: 70 (×2), 102 (×2), 120 (×2), 125 (×2), 146 (×2), 150 (×2), 158 (×2), 167 (×2), 191 (×2), 200 (×2), 213 (×2), 217 (×2), 228 (×2), 236 (×2), 248 (×2), 266 (×2), 293 (×2), 303 (×2), 321 (×2), 338 (×2), 351 (×2), 359 (×2), 372 (×2), 383 (×2), 412 (×2), 428 (×2), 441 (×2), 465 (×2), 478 (×2), 582 (×2), 591 (×2), 629 (×2), 710 (×2), 724 (×2), 791 (×2), 847 (×2).", "Along (0, 0, ζ), ζ = 0: as above; ζ = 1/4*: 14i, 33, 35, 79, 90, 94, 112, 113, 113, 117, 117, 133, 143, 148, 152, 161, 164, 168, 184, 188, 189, 196, 203, 213, 215, 219, 228, 232, 239, 243, 243, 249, 264, 267, 272, 274, 276, 283, 286, 290, 298, 304, 326, 334, 336, 350, 354, 377, 395, 408, 418, 429, 450, 454, 460, 475, 482, 488, 519, 535, 543, 545, 593, 613, 638, 667, 683, 729, 774, 818, 869, 918; ζ = 1/2: 63, 63, 64, 71, 80, 98, 109, 112, 113, 118, 132, 138, 147, 147, 149, 153, 161, 171, 183, 187, 189, 190, 207, 214, 216, 217, 223, 230, 237, 238, 246, 250, 259, 267, 271, 273, 278, 284, 286, 295, 302, 304, 324, 333, 344, 355, 362, 377, 402, 407, 427, 431, 452, 453, 471, 476, 487, 515, 516, 539, 543, 545, 594, 612, 646, 661, 730, 769, 794, 812, 870, 939."], "on_the_method": {"caveats": ["Stability: no mode is imaginary at the wavevectors that were calculated. Between them the interpolation dips to 53i cm⁻¹ in a few modes, which is probably its own error."]}}, "run_times": {"this_calculation": ["The learned potential PET-MAD, relaxation, and finite-displacement phonons in a supercell (192 atoms, 144 displacements): 89 s on 4 vCPUs (AMD EPYC).", "phonopy, phonon spectrum and thermal properties from given force constants (24 atoms): 3 s on 4 vCPUs (Intel Xeon).", "phonopy, phonon dispersion from given force constants (24 atoms): 1 s on 4 vCPUs (Intel Xeon).", "Together these used 6.2 vCPU-minutes."]}}